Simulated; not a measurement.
{"formula": "Ca3Ru2O7", "space_group": "Cmc2_1", "property": "electronic permittivity and Born charges", "method": {"name": "HSE06 perturbation theory, with the ions held, on the structure from r²SCAN, in its magnetic order", "program": "dft", "known_error": "In our tests of HSE06 on 15 magnetic insulators, beside four in which it gave no value or didn't finish, the electronic permittivity was typically 6% from the measured one, and no crystal's mean error was much over 10%, except in two compounds of Eu, whose values were 20 and 51% too high, but no tested crystal had a moment on a 4d or 5d metal."}, "notes": ["HSE06, or a U, can also open a gap in a crystal that is really a metal, and an insulator's response then doesn't apply to it.", "The structure's stability wasn't tested in HSE06.", "The remaining notes are on the crystal's structure and ground state.", "Without a U, r²SCAN can turn an insulating oxide or halide with moments into a metal.", "r²SCAN can give a metal moments that are too large, or that the real one lacks, and can choose the wrong order."], "caution": "Some of these results are doubtful; see the notes after them.", "values": {"electronic_permittivity": null, "refractive_index": null, "principal_refractive_indices": null, "birefringence": null, "reflectance_below_the_gap": null, "electronic_polarisability_Å3_per_formula_unit": null, "electronic_permittivity_tensor": null, "born_charges_e": null}, "structure": {"cell": {"a": 19.456, "b": 5.373, "c": 5.548}, "sites": [["Ca", "4a", 0, 0.2339, 0], ["Ca", "8b", 0.1883, 0.2431, 0.1151], ["Ru", "8b", 0.0988, 0.2525, 0.5595], ["O", "4a", 0, 0.3379, 0.5803], ["O", "8b", 0.0806, 0.052, 0.26], ["O", "8b", 0.1169, 0.4503, 0.8541], ["O", "8b", 0.1986, 0.1795, 0.5381]], "relaxed_in": "r²SCAN", "starting_structure": "a calculated one from the Materials Project"}, "ground_state": {"method": "r²SCAN", "program": "dft", "energy_above_hull_meV_per_atom": 7, "magnetic_order": "ferromagnetic", "kind_of_order_is_decided_in_this_method": false}, "notes_on_the_results": {"notes": ["The numbers that follow are only as calculated, and are too unsure to count as results. The response to a field didn't converge with the k-points of our usual mesh, and a run on a finer one gave no result.", "Electronic permittivity ε∞, with the ions held: 5.52 along a, 7.68 along b and 7.66 along c, with a mean of 6.95. Well below the gap and above the vibrations, the mean gives a refractive index of 2.637, and the birefringence is 0.421.", "Born charges in e, as means over directions, with their range over an element's sites: Ca +2.19 to +2.67, Ru +5.25, O −2.70 to −2.46.", "The crystal has no gap in r²SCAN, and a separate run found one of 0.52 eV in HSE06.", "Where the gap without exact exchange is narrow or closed, as it is here, HSE06's electronic permittivity can be far off.", "The remaining notes are on the crystal's structure and ground state.", "Learned potentials relaxed some other structures of this formula and put them higher, and DFT didn't calculate them, so one may still be lower.", "The magnetic order is undecided, since the lowest states are too close to rank with confidence.", "The ground state leaves out spin–orbit coupling, which is strong on Ru, and can change or remove the moments, and with them the order and any gap."]}, "run_times": {"this_property": ["HSE06 single point (24 atoms, 36 k-points, spin-polarised): 8.5 min on 16 vCPUs (AMD EPYC).", "HSE06 DFPT permittivity and Born charges with their ground state (24 atoms, 36 k-points, spin-polarised): 76 min on 32 vCPUs (AMD EPYC).", "PBEsol+U single point, 8 runs (24 atoms, spin-polarised): from 13 s (20 k-points, light settings) to 2.3 min (36 k-points) on 4 vCPUs, summing to 5.8 min.", "PBEsol+U single point (24 atoms, 189 k-points, spin-polarised): 71 s on 16 vCPUs (AMD EPYC).", "PBEsol+U search for the lowest filling of the orbitals, 2 runs (24 atoms, 15 k-points, spin-polarised, light settings): 15 s to 6.4 min each on 4 vCPUs (AMD EPYC).", "PBEsol+U single point with band energies, 2 runs (24 atoms, 189 k-points, spin-polarised): 78 s (bands at 28 k-points) and 83 s (bands at 150 k-points) on 16 vCPUs (AMD EPYC).", "HSE06 DFPT permittivity and Born charges with their ground state, out of memory (24 atoms, 189 k-points, spin-polarised): 4.5 h on 32 vCPUs (AMD EPYC).", "Together these used 190 vCPU-hours."]}}